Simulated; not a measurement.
{"formula": "Rb2Na2BaBi2", "space_group": "R-3m", "property": "band gap", "method": {"name": "HSE06, without phonons or spin–orbit coupling, but for the values that name the coupling", "program": "dft", "known_error": "In our tests on 56 compounds of Tl, Pb or Bi, HSE06 without spin–orbit coupling missed the measured gap by 0.5 eV on average, and was usually too wide."}, "notes": ["The change that spin–orbit coupling makes to the gap is from HSE06 made self-consistent with it.", "The gap with the coupling is the one to compare with measurement.", "In our tests on 16 gaps under 4 eV, HSE06 with the coupling was 0.2 eV narrower than measured on average, and it can be 1 eV narrower in an ionic crystal.", "Coordinates of k are in the reciprocal axes of the conventional cell.", "The remaining notes are on the crystal's structure and ground state.", "The ground state's two gaps alone don't show whether spin–orbit coupling has inverted the bands."], "caution": "Some of these results are doubtful; see the notes after them.", "values": {"band_gap_eV": 0.66, "gap_type": "indirect", "valence_top_at": "zone-boundary point k = (0, 0, 1.5)", "conduction_bottom_at": "Γ", "least_direct_gap_eV": 0.77, "least_direct_gap_at": "Γ", "band_gap_with_spin_orbit_eV": 0.09, "least_direct_gap_with_spin_orbit_eV": 0.23}, "structure": {"cell": {"a": 5.588, "c": 30.134}, "sites": [["Rb", "6c", 0, 0, 0.1336], ["Na", "6c", 0, 0, 0.3887], ["Ba", "3a", 0, 0, 0], ["Bi", "6c", 0, 0, 0.2668]], "relaxed_in": "r²SCAN+rVV10", "starting_structure": "a calculated one from the Alexandria database"}, "ground_state": {"method": "r²SCAN+rVV10", "program": "dft", "energy_above_hull_meV_per_atom": 24, "band_gap_eV": 0.6, "band_gap_with_spin_orbit_eV": 0.12, "magnetic_order": "none"}, "notes_on_the_results": {"notes": ["In so narrow a gap the coupling may have inverted the bands, which this calculation doesn't check."]}, "run_times": {"this_property": ["HSE06 single point with band energies (7 atoms, 64 k-points, bands at 2 k-points): 32 s on 16 vCPUs (Intel Xeon).", "HSE06+SOC single point with band energies, 3 runs (7 atoms, 64 k-points): from 90 s to 5.4 min (both of those: bands at 3 k-points) on 16 vCPUs, summing to 9.5 min.", "Together these used 2.7 vCPU-hours."]}}